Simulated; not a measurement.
{"formula": "KDyS2", "space_group": "R-3m", "property": "point defect", "of": {"defect": "Cl on S's site"}, "method": {"name": "r²SCAN+rVV10 supercell at one k-point, searched from several starting structures in PBEsol, corrected for its size, and set against HSE06's band edges", "program": "VASP 6.6.1, with our DFT code for the band edges and the permittivity, and pydefect 0.10.1 for the correction"}, "notes": ["Charges from +1 to −1 were calculated, in a supercell of 48 atoms whose images lie 11.1 Å apart. There, at one mean-value k-point, away from Γ, VASP relaxed ten defect structures with PBEsol, and then, with r²SCAN+rVV10, the best at each charge that the defect held. A relaxation stops, often at its first step in the second functional, once it is predicted to gain under 4 meV more in the first or 8 meV in the second, and that gain is counted. One that runs out of steps may have up to 50 meV left. The size correction (after Kumagai and Oba) uses a static permittivity of 6.9 to 13.2 by axis.", "The competing phases have Dy only as trivalent, so a real phase with another valence could raise the defect's least cost.", "The remaining notes are on the crystal's structure and ground state.", "Dy is calculated as trivalent, with its 4f electrons held in the core, so their moment and levels are left out. Its PAW file is pslibrary's, regenerated with an added f projector that was set by agreement with VASP.", "The gap in r²SCAN+rVV10 is usually too narrow, but the 4f levels that are left out, above all Pr's and Tb's, can really lie inside a wide gap, and make the real one narrower still."], "caution": "Some of these results are doubtful; see the notes after them.", "values": {"host_band_gap_eV": 3.22, "stable_charges": [1, 0], "transition_levels": [{"charges": "+1/0", "above_valence_band_eV": 3.15, "below_conduction_band_eV": 0.06, "kind": "shallow donor"}], "formation_energy_with_fermi_level_at_valence_band_top_eV": {"+1": -1.99, "0": 1.17}, "formation_energy_with_fermi_level_in_mid_gap_eV": -0.38, "growth_for_these_energies": {"favours_the_defect": "most", "chemical_potentials_from_elements_at_0_K_eV": {"Cl": -3.7, "S": -3.29}, "in_equilibrium_with": ["solid KCl from the Materials Project", "solid DyS from the Materials Project"]}}, "structure": {"cell": {"a": 4.016, "c": 21.791}, "sites": [["K", "3a", 0, 0, 0], ["Dy", "3b", 0, 0, 0.5], ["S", "6c", 0, 0, 0.2347]], "relaxed_in": "r²SCAN+rVV10", "starting_structure": "a measured one from the Crystallography Open Database"}, "ground_state": {"method": "r²SCAN+rVV10", "program": "our DFT code", "energy_above_hull_meV_per_atom": 0, "magnetic_order_without_4f_moments": "none"}, "notes_on_the_results": {"notes": ["Aligned by the mean electrostatic potential, HSE06's valence-band top lies 0.36 eV below r²SCAN+rVV10's, and its conduction-band bottom 0.22 eV above r²SCAN+rVV10's, whose gap is 2.64 eV with the supercell's settings. The 4f electrons of Dy are held in the core, so any band edge, level or trapping that they would bring is left out. Unless it is said below, a deep level stays put while those edges move, so its depth changes by that edge's shift.", "The level (+1/0) is shallow: no deeper state of its electron was found by a search that began in PBEsol, and a hydrogen-like model with a calculated band mass of 0.53 free-electron masses binds it by roughly 0.064 eV.", "At a charge of +1, it has 3 Dy at 2.90 Å and 3 K at 3.21 Å, where S had 3 Dy at 2.75 Å and 3 K at 3.16 Å.", "At a charge of −1 the extra electrons spread widely from each of the search's usual starting structures that settled in PBEsol, whose conduction band lies too low. So four distorted starting structures were relaxed again at a k-point where that band lies 0.28 eV higher. None gave a settled structure with those electrons localised in the gap. A DX centre isn't ruled out.", "Cl₂ is taken as no richer than at 1000 K and 1 bar, and all else is at 0 K. With the Fermi level less than 1.99 eV above the valence-band top its energy is below zero, so it would form until it had pushed the Fermi level back.", "Only the nearest neighbours are listed, so longer bonds may be left out. HSE06 often makes so wide a gap too narrow, by a few tenths of an eV or, in the widest, by over 2 eV, so levels may lie further from one edge or both than is given, and one just inside the true gap may be missed. The edges' error also passes into the formation energies of charged states, and of those with a shallow or localised carrier.", "The remaining notes are on the crystal's structure and ground state.", "Learned potentials relaxed some other structures of this formula and put them higher, and DFT didn't calculate them, so one may still be lower."], "on_the_method": {"known_error": "Twenty donors' levels were 0.15 eV from measured ones on average, but the seven deeper than 0.1 eV were 0.4 off and the worst 1.4; formation energies were 0.5 eV off for Schottky and Frenkel pairs, nearly all in halides, and a like calculation of neutral oxygen vacancies was 0.8 eV off."}}, "run_times": {"this_property": ["Our DFT code, r²SCAN single point, 2 runs (4 atoms): 6 s (108 k-points) and 8 s (400 k-points) on 4 vCPUs (AMD EPYC).", "Our DFT code, r²SCAN single point with band energies, 3 runs (4 atoms): from 6 s (108 k-points, bands at 8 k-points) to 8 s (108 k-points, bands at 68 k-points) on 4 vCPUs (AMD EPYC), summing to 20 s.", "Our DFT code, HSE06 single point (4 atoms, 108 k-points): 11 s on 16 vCPUs (AMD EPYC).", "Our DFT code, r²SCAN DFPT Γ-point phonons, permittivity and Born charges with their ground state (4 atoms, 108 k-points, 256-point k-mesh for the field's response in a reduced basis, 400-point k-mesh for the sum of the electric susceptibility): 2.8 min on 4 vCPUs (AMD EPYC).", "pydefect, finite-size charge corrections, 9 runs: 2 s each on 4 vCPUs (AMD EPYC), summing to 18 s.", "Its runs, timed or not, include those on the perfect crystal, and any on an element, but not those behind its hull of competing phases."]}}